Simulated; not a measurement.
{"formula": "BaZnCl4", "space_group": "Pnna", "property": "Bader charges", "method": {"name": "r²SCAN+rVV10, with Bader's analysis of the density", "program": "our DFT code", "known_error": "In our tests on over 100 crystals, our DFT code's and VASP's mean charges of an element differed by 0.01 e in the median, and by about 0.3 e at most, in perchlorates, where our DFT code's match a calculation with all the electrons."}, "notes": ["A Bader charge is not an oxidation state: in a salt it's usually smaller, and in an alloy it also counts how the atoms share the space.", "Our own script averages the atoms' charges, and gives any maximum of the density on a bond between two like atoms of a non-metal or metalloid to those atoms.", "The remaining notes are on the crystal's structure and ground state.", "The gap of a halide in r²SCAN+rVV10 is typically 25 to 35% too narrow, by our tests."], "structure": {"cell": {"a": 7.237, "b": 9.762, "c": 9.485}, "sites": [["Ba", "4d", 0.1796, 0.25, 0.25], ["Zn", "4c", 0.25, 0, 0.6786], ["Cl", "8e", 0.0033, 0.5397, 0.314], ["Cl", "8e", 0.163, 0.685, 0.9486]], "relaxed_in": "r²SCAN+rVV10", "starting_structure": "a calculated one from the Materials Project"}, "values": {"mean_charges_e": {"Ba": 1.63, "Zn": 1.18, "Cl": -0.7}, "mean_basin_volumes_Å3": {"Ba": 26.2, "Zn": 12.2, "Cl": 32.2}}, "ground_state": {"method": "r²SCAN+rVV10", "program": "our DFT code", "energy_above_hull_meV_per_atom": 0, "magnetic_order": "none"}, "run_times": {"this_property": ["Our DFT code, r²SCAN+rVV10 single point with Bader charges (24 atoms, 72 k-points): 20 s on 16 vCPUs (AMD EPYC)."]}}